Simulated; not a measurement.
{"formula": "Cs2(SH)Cl", "space_group": "P4/nmm", "property": "band gap", "method": {"name": "HSE06, without phonons or spin–orbit coupling, but for the values that name the coupling", "program": "dft", "known_error": "In our tests on crystals other than halides to which it gave 4 to 6 eV, HSE06 missed 14 measured band gaps by 0.4 eV on average, nearly always too narrow, and 28 edges of absorption by as much, either way."}, "caution": "The crystal's structure or ground state is in some doubt; see the notes after the results.", "values": {"band_gap_eV": 5.0, "gap_type": "direct", "valence_top_at": "Γ", "conduction_bottom_at": "Γ", "least_direct_gap_eV": 5.0, "band_gap_with_spin_orbit_eV": 4.99}, "structure": {"origin_choice": 2, "cell": {"a": 6.068, "c": 7.879}, "sites": [["Cs", "2a", 0.75, 0.25, 0], ["Cs", "2b", 0.75, 0.25, 0.5], ["H", "2c", 0.25, 0.25, 0.0822], ["S", "2c", 0.25, 0.25, 0.2533], ["Cl", "2c", 0.25, 0.25, 0.7531]], "relaxed_in": "r²SCAN+rVV10", "starting_structure": "a calculated one from the Alexandria database"}, "ground_state": {"method": "r²SCAN+rVV10", "program": "dft", "energy_above_hull_meV_per_atom": 13, "band_gap_eV": 4.22, "magnetic_order": "none"}, "notes_on_the_results": {"notes": ["The gap with spin–orbit coupling is HSE06's, less the 0.01 eV that the coupling takes from the gap in r²SCAN on this structure.", "The remaining notes are on the crystal's structure and ground state.", "The crystal's relaxation moved far from the starting structure.", "The crystal's relaxation began in space group P2_1/m with 10 atoms in the primitive cell, and ended within 0.03 Å of the higher symmetry of space group P4/nmm."]}, "run_times": {"this_property": ["HSE06 single point with band energies (10 atoms, 3×3×3 k-mesh, bands at 7 k-points): 17 s on 16 vCPUs (Intel Xeon).", "r²SCAN single point, 2 runs (10 atoms): 17 s (36 k-points) and 40 s (120 k-points) on 4 vCPUs (Intel Xeon).", "r²SCAN single point with band energies (10 atoms, 36 k-points, bands at 96 k-points): 6 s on 16 vCPUs (Intel Xeon).", "r²SCAN single point with band energies (10 atoms, 36 k-points, bands at 5 k-points): 13 s on 4 vCPUs (Intel Xeon).", "r²SCAN+SOC single point with band energies (10 atoms, 36 k-points, with a search for the band edges over many further k-points): 15 s on 16 vCPUs (Intel Xeon).", "Together these used 15 vCPU-minutes.", "Of these, the runs added for a study of the band edges with spin–orbit coupling (methods run: r²SCAN, r²SCAN+SOC) used 10 vCPU-minutes.", "A calculation may also rest on runs that weren't added for it."]}}